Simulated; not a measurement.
{"formula": "Ni2VGa", "space_group": "Fm-3m", "property": "relaxed structure and ground state", "method": {"name": "r²SCAN+D3", "program": "dft", "in_general": "The crystal is relaxed with density functional theory in a plane-wave PAW code, using r²SCAN+D3, with spin. That is r²SCAN, a meta-GGA functional, with the D3(BJ) correction for dispersion forces. DFT starts from a learned potential's guess (PET-MAD or PET-OMat) where that lies near the starting structure, and from the starting structure too where the guess goes far. A few collinear magnetic orders are tried wherever a moment survives, and the relaxation keeps the starting symmetry unless such an order lowers it. All this is at 0 K, for perfectly ordered crystals, without zero-point energy, spin–orbit coupling or a Hubbard U. D3 adds an attraction between pairs of atoms, whose strength goes by their elements and their numbers of neighbours. It is used with Becke–Johnson damping and without its three-body term. D4 has one, but its pair terms differ too, since they depend on charges and have other fitted numbers. In the binding between layers, chains or molecules, that difference outweighed the triples in about half of 38 crystals that we compared. For some elements the pairs' strength can change abruptly with the number of neighbours, which put steps of up to 75 meV per atom in the energies of their measured crystals as we scaled the cells. Such steps turned up with Cr, Mn, Fe, Co, Ni, Ge, Mo, Tc, Ru, Pd, In, Sn, W, Re, Tl and Pb, though seldom with some of them."}, "notes": ["The dispersion term of r²SCAN+D3 can change abruptly with an atom's number of neighbours. As we scaled measured crystals' cells, this put steps of up to 15 meV per atom in the energies of some with Ni. We didn't check this crystal or its elements' references for such a step. One could make its cell and energy wrong."], "structure": {"cell": {"a": 5.71}, "sites": [["Ni", "8c", 0.25, 0.25, 0.25], ["V", "4a", 0, 0, 0], ["Ga", "4b", 0.5, 0.5, 0.5]], "relaxed_in": "r²SCAN+D3", "starting_structure": "a measured one from the Crystallography Open Database", "before_relaxation": {"space_group": "Fm-3m", "cell": {"a": 5.806}, "sites": [["Ni", "8c", 0.25, 0.25, 0.25], ["V", "4a", 0, 0, 0], ["Ga", "4b", 0.5, 0.5, 0.5]]}}, "values": {"volume_Å3_per_atom": 11.64, "density_g_per_cm3": 8.49, "formation_energy_eV_per_atom": -0.319, "band_gap_eV": 0.0, "magnetic_order": "none"}, "measured": ["Measured at an unlisted temperature: a = 5.806 Å (Dopovidi Akademii Nauk Ukrains'koi RSR, page 1329, 1962; COD 1522462). The relaxed volume is 4.9% smaller."], "notes_on_the_results": {"notes": ["Relaxed Ni₂VGa: space group Fm-3m, 4 atoms in the primitive cell, 11.64 Å³ per atom, 8.49 g/cm³", "Neighbours: Ni has 4 V at 2.47 Å, 4 Ga at 2.47 Å and 6 Ni at 2.86 Å. V has 8 Ni at 2.47 Å and 6 Ga at 2.86 Å. Ga has 8 Ni at 2.47 Å and 6 V at 2.86 Å.", "Formation energy: −0.319 eV per atom, from ferromagnetic fcc Ni (space group Fm-3m), bcc V (space group Im-3m) and α-Ga (space group Cmce).", "Magnetism: no moments. No lower state came from starting with parallel or opposed spins.", "Band gap (r²SCAN+D3): none, so it is a metal. The density of states at the Fermi level, averaged over about 0.1 eV, is 0.70 per eV per atom."]}, "run_times": {"this_calculation": ["r²SCAN+D3 single point, 13 runs: from 6 s (4 atoms, 6×6×6 k-mesh, spin-polarised) to 26 s (8 atoms, 432 k-points, spin-polarised, light settings) on 4 vCPUs (Intel Xeon), summing to 2.6 min.", "r²SCAN+D3 relaxation, 2 runs (4 atoms): 10 s (9×9×9 k-mesh, 5 steps) and 17 s (17×17×17 k-mesh, 4 steps) on 4 vCPUs (Intel Xeon).", "r²SCAN+D3 single point with band energies (4 atoms, 1,024 k-points, bands at 145 k-points): 9 s on 4 vCPUs (Intel Xeon).", "s-dftd3, D3 dispersion energies at several volumes (4 atoms): 1 s on 4 vCPUs (Intel Xeon).", "Together these used 13 vCPU-minutes."]}}